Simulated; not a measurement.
{"material": "anatase TiO₂ with 1 Ga for Ti and 1 interstitial Li in 8 formula units, in the lowest arrangement found, stress-free", "wanted": "its permittivity, soft modes and gap, as a capacitor's dielectric", "series": ["anatase TiO₂ with 1 M for Ti and 1 interstitial Li in 8 formula units, in the lowest arrangement found, stress-free: M changes", "anatase TiO₂ with 1 Ga for Ti in 8 formula units, made neutral, in the lowest arrangement found, stress-free: what makes it neutral changes", "anatase TiO₂ with n times 1 Ga for Ti and 1 interstitial Li, in the lowest arrangement found, stress-free: the share changes"], "method": "Plane-wave PAW DFT in VASP 6.6.1 (a patched build, r10), at 0 K and without spin, in a neutral periodic cell, Ti₇GaLiO₁₆. It has a cutoff of 600 eV, mostly the GW potentials, a correction for Pulay stress, and 8 k-points, moved a quarter of a step off Γ. The learned potential PET-MAD relaxed all 4 distinct arrangements of the added and missing atoms. It then searched for distortions from 37 shaken starts, and PBEsol relaxed its lowest 3 minima and went on from the lowest. As the cell repeats, its added Ga and Li atoms form endless rows of sites under 4 Å apart. Each functional relaxed the atoms and the lattice itself, and went on downhill wherever a vibration at Γ was unstable, alone or with a strain, whose stiffness was taken from the learned potential. So only distortions with this cell's period were tried. Force constants are by central differences: along all 72 directions in PBEsol, and along the soft and polar ones (14 in r²SCAN+rVV10 and 16 in the LDA) in the others, with PBEsol's between the rest. Optical permittivities and Born charges are by perturbation theory, which VASP doesn't have for meta-GGAs. So each permittivity that is labelled r²SCAN+rVV10 has that functional's structure and forces, but PBEsol's optical part and Born charges on that structure. For fields of 1 MV/cm, the atoms are relaxed at fixed strain under the field's forces on their zero-field Born charges, with the symmetry that the field leaves. Gaps are on a finer mesh through Γ. A hybrid's is for the r²SCAN+rVV10 structure, as PBEsol's gap there plus the hybrid's change from it on a coarse mesh. The dielectric-dependent hybrid is PBE0 with its share of exact exchange set to 1 over PBEsol's mean optical permittivity there. In r²SCAN+rVV10 the force on an atom of Ga has a numerical ripple as it crosses the real-space grid. That was measured by sliding the whole crystal rigidly, at one k-point, and taken off the force constants, though some of it remains in the structure and in the values in a field. ", "definitions": "Permittivities are relative and at fixed strain, for one domain with classical ions at 0 K, and have no part from moving walls, hopping defects or carriers. a, b and c are the conventional axes of the ideal anatase structure, as this cell deforms them. Where it shears them, values along a, b and c are along the three perpendicular directions that lie nearest to them. A mean is a third of the trace. A numerical range is for every force constant being 0.1 eV/Å² stiffer or softer, and a permittivity is given as over a value where a direction that carries a dipole is too flat to resolve. The permittivity between two fields is the change in electric displacement over the change in field, each applied to the relaxed cell. An axis's soft mode is the lowest transverse vibration that gives at least a tenth of the ions' permittivity along it, or else the one that gives most. Where several give about a tenth, a slight change in the forces can change which that is. A negative frequency is an imaginary one. A polar distortion is one that allows a polarisation which the ions on their ideal sites wouldn't, and may be only a dopant's off-centring. Shifts are from the nearest ideal sites, less the anions' mean shift. Their polarisation has no part from the electrons, and includes that of the atoms that move around a dopant or vacancy, which isn't ferroelectricity. Space groups hold within 0.012 Å, and coordinations are Hoppe's effective ones. A cell's framework is the bonds of the cations on Ti's sites, up to 1.3 times each one's mean length. The cell counts as its phase while it keeps most of the ideal framework's bonds, gains few others, and keeps roughly its shape, so it may be tilted, distorted, or rebuilt around a dopant.", "known_errors": ["Against measurements, where the first method is judged by marks that were set beforehand. In these checks alone, a cell with any polar distortion counts as having a 1/ε of 0, since none of the measured crystals is ferroelectric.", "1/ε of rutile, anatase, SnO₂ and GeO₂ at room temperature, in r²SCAN+rVV10, PBEsol and the LDA: 7 values are off by a mean 27%, 31% and 21%, or with signs −23%, −31% and −19% (mark 20%). That misses.", "1/ε of rutile, titanates and BaZrO₃ under 50 K, in r²SCAN+rVV10, PBEsol and the LDA: 6 values are off by a mean 32%, 49% and 31%, or with signs −27%, −49% and −2.7% (mark 20%). That misses.", "1/ε between undoped oxides or their axes, in r²SCAN+rVV10, PBEsol and the LDA: 20 changes are off by 23%, 24% and 26% of their mean size (mark 50%); the sign is right in 20, 20 and 20 of 20 (mark 80%). That passes. Scored again afterwards, with each polar cell's own permittivity: 20 changes are off by 24%, 26% and 26% of their mean size; the sign is right in 20, 19 and 20 of 20.", "1/ε with doping or alloying, in rutile, perovskites and MgO, where Al in rutile has only a sign, in r²SCAN+rVV10, PBEsol and the LDA: 7 changes are off by 132%, 122% and 136% of their mean size (mark 50%); the sign is right in 8, 5 and 7 of 10 (mark 80%). That misses. Scored again afterwards, with each polar cell's own permittivity: 7 changes are off by 62%, 72% and 63% of their mean size; the sign is right in 8, 6 and 7 of 10.", "SrTiO₃'s permittivity between ±1 MV/cm at room temperature, from a fit that is probably extrapolated, and which of two directions in rutile a field lowers more, in r²SCAN+rVV10, PBEsol and the LDA: 1 value is off by 39%, 54% and 17%, or with signs 39%, 54% and 17% (mark 30%); the sign is right in 1, 1 and 1 of 1 (mark 100%). That misses.", "Undoped oxides' soft modes at room temperature, in r²SCAN+rVV10, PBEsol and the LDA: 11 values are off by a mean 17%, 27% and 15%, or with signs −14%, −27% and −9% (mark 15%). That misses.", "Undoped oxides' lattice constants at room temperature, in r²SCAN+rVV10, PBEsol and the LDA: 12 values are off by a mean 0.2%, 0.3% and 1.2%, or with signs −0.2%, −0.3% and −1.2% (mark 0.5%). That passes.", "Undoped oxides' optical permittivity, which for the first method is PBEsol's on its structure, in r²SCAN+rVV10, PBEsol and the LDA: 7 values are off by a mean 15%, 16% and 15%, or with signs 15%, 16% and 15% (mark 10%). That misses.", "Undoped oxides' gaps, mostly optical ones, in HSE06, the dielectric-dependent hybrid, r²SCAN+rVV10, PBEsol and the LDA: 18 values are off by a mean 8%, 6%, 29%, 42% and 40%, or with signs −2.6%, 3.0%, −29%, −42% and −40% (mark 10%); 11 changes are off by 38%, 20%, 38%, 48% and 43% of their mean size (mark 50%); the sign is right in 10, 11, 10, 9 and 10 of 11 (mark 80%). That passes.", "A ferroelectric cell's permittivity is that of one frozen domain. So a dopant or strain that makes it more polar can lower it here, and yet raise it at room temperature, by bringing the Curie point nearer. No such permittivity has a check against measurements.", "A finer k-mesh moved a soft mode's force constant by up to 0.1 eV/Å² in rutile, anatase and SrTiO₃, which is about 3% of a permittivity of 100, and 30% of one of 1,000. Equivalent axes can differ by as much. Four cases were repeated whole on finer meshes, which moved their gaps by under 1%.", "In the first 63 repeats in Quantum ESPRESSO, with other potentials, PBEsol's 1/ε differed by a median 3%. Soft crystals differed more: KTaO₃'s permittivity was about 330 here and 2,500 there, and BaO's 109 and 75.", "A doped cell is one arrangement, and not an average over them. So the arrangement, and the cell's shape, can decide the sign of a change, and of a trend with the share.", "The learned potential slightly favours polar forms. Of the first 135 cells that were searched again from another seed, two ended lower, by 1 and 4 meV per formula unit. "], "static_permittivity_along_a_b_c": {"r²SCAN+rVV10": [73.6, 73.6, 30.4], "PBEsol": [91.3, 91.3, 30.0], "LDA": [60.3, 60.3, 28.8]}, "mean_static_permittivity": {"r²SCAN+rVV10": 59.2, "PBEsol": 70.9, "LDA": 49.8}, "optical_permittivity_along_a_b_c": {"PBEsol on the r²SCAN+rVV10 structure": [6.46, 6.46, 5.89], "PBEsol": [6.44, 6.44, 5.88], "LDA": [6.46, 6.46, 5.87]}, "along b (the most polarisable axis in PBEsol)": {"static_permittivity's_numerical_range": {"r²SCAN+rVV10": [71.2, 76.4], "PBEsol": [86.8, 96.9], "LDA": [59.0, 61.7]}, "permittivity_between_fields_of_±1_MV_per_cm": {"r²SCAN+rVV10": 68.7, "PBEsol": 78.0, "LDA": 58.6}, "polarisation_gained_in_each_field_uC_per_cm2": {"r²SCAN+rVV10": [5.99, 5.99], "PBEsol": [6.82, 6.82], "LDA": [5.1, 5.1]}, "energy_stored_in_each_field_J_per_cm3": {"r²SCAN+rVV10": [2.89, 2.89], "PBEsol": [3.18, 3.18], "LDA": [2.51, 2.51]}}, "soft_mode_along_a_b_c_per_cm": {"r²SCAN+rVV10": [113, 113, 72], "PBEsol": [62, 62, 76], "LDA": [121, 121, 73]}, "its_share_of_the_ions'_permittivity": {"r²SCAN+rVV10": [0.11, 0.11, 0.24], "PBEsol": [0.1, 0.1, 0.18], "LDA": [0.1, 0.1, 0.21]}, "the_cell's_lowest_and_highest_optical_vibration_per_cm": {"PBEsol": [62, 796]}, "gap_eV": {"r²SCAN+rVV10": 2.42, "PBEsol": 2.03, "LDA": 2.01, "HSE06": 3.57, "dielectric-dependent hybrid": 3.48}, "dielectric-dependent_hybrid's_share_of_exact_exchange": 0.16, "space_group": {"r²SCAN+rVV10": "P222", "PBEsol": "P222", "LDA": "P222"}, "a_b_c_A": {"r²SCAN+rVV10": [3.801, 3.801, 9.477], "PBEsol": [3.797, 3.797, 9.522], "LDA": [3.767, 3.767, 9.433]}, "angles_deg": {"r²SCAN+rVV10": [90.0, 90.0, 89.9], "PBEsol": [90.0, 90.0, 89.9], "LDA": [90.0, 90.0, 89.9]}, "volume_per_formula_unit_A3": {"r²SCAN+rVV10": 34.23, "PBEsol": 34.32, "LDA": 33.46}, "mean_polar_shift_of_Ti_along_a_b_c_A": {"r²SCAN+rVV10": [0.0, 0.0, 0.0], "PBEsol": [0.0, 0.0, 0.0], "LDA": [0.0, 0.0, 0.0]}, "what_explains_them_in_r²SCAN+rVV10": {"by_element": {"Ti": {"mean_bond_A": 1.95, "shortest_bond_A": 1.925, "coordination": 6.0, "largest_shift_A": 0.03, "mean_PBEsol_born_charge_along_a_b_c_e": [6.39, 6.39, 5.49]}, "Ga": {"mean_bond_A": 1.968, "shortest_bond_A": 1.954, "coordination": 6.0, "largest_shift_A": 0.0, "mean_PBEsol_born_charge_along_a_b_c_e": [3.82, 3.82, 3.92]}, "O": {"largest_shift_A": 0.06, "mean_PBEsol_born_charge_along_a_b_c_e": [-3.1, -3.1, -2.72]}, "Li": {"mean_bond_A": 1.888, "shortest_bond_A": 1.887, "coordination": 4.0, "largest_shift_A": 0.0, "mean_PBEsol_born_charge_along_a_b_c_e": [0.98, 0.98, 1.08]}}, "framework's_bonds": {"ideal": 48, "lost": 0, "new": 0}, "valence_edge": {"over_the_mean_potential_at_the_oxygen_cores_eV": 122.37, "elements'_shares": {"O": 0.97}}, "conduction_edge": {"over_the_mean_potential_at_the_oxygen_cores_eV": 124.79, "elements'_shares": {"Ti": 0.98}}}, "changes": {"from": "anatase TiO₂, stress-free", "1000 over the mean static permittivity": {"r²SCAN+rVV10": -4.1, "PBEsol": -5.2, "LDA": -2.3, "methods_agree_on_the_sign": "yes"}, "the permittivity between fields of ±1 MV/cm along the most polarisable axis": {"r²SCAN+rVV10": 11.4, "PBEsol": 15.4, "LDA": 5.5, "methods_agree_on_the_sign": "yes"}, "the gap, in eV": {"r²SCAN+rVV10": -0.13, "PBEsol": -0.11, "LDA": -0.1, "HSE06": -0.12, "dielectric-dependent hybrid": -0.02, "methods_agree_on_the_sign": "too close to tell"}}, "r²SCAN+rVV10_structure": {"cell_A": [[3.804, 3.804, 0.0], [3.798, -3.798, 0.0], [0.0, 0.0, -9.477]], "fractional_positions": {"Ti": "0.0003 0.5038 0.4976; 0.4997 0.9962 0.4976; 0.2500 0.2500 0.2500; 0.0003 0.9962 0.0024; 0.7500 0.2500 0.7500; 0.7500 0.7500 0.2500; 0.4997 0.5038 0.0024", "Ga": "0.2500 0.7500 0.7500", "O": "0.0003 0.5002 0.2900; 0.0055 0.4911 0.7083; 0.0055 0.0089 0.7917; 0.4997 0.9998 0.2900; 0.2500 0.2500 0.0408; 0.2500 0.2500 0.4592; 0.4945 0.0089 0.7083; 0.0003 0.9998 0.2100; 0.2500 0.7500 0.5392; 0.2500 0.7500 0.9608; 0.4945 0.4911 0.7917; 0.7500 0.2500 0.5408; 0.7500 0.7500 0.0423; 0.7500 0.7500 0.4577; 0.7500 0.2500 0.9592; 0.4997 0.5002 0.2100", "Li": "0.2500 0.2500 0.7500"}}, "run_times": ["a search with the learned potential PET-MAD (25 atoms): 123 s on 16 vCPUs (Intel Xeon).", "PBEsol relaxation in VASP, 4 runs (25 atoms): 111 to 284 s each on 16 vCPUs (AMD EPYC, Intel Xeon).", "PBEsol forces on displaced atoms in VASP, 2 runs (25 atoms): 912 to 1,321 s each on 16 vCPUs (AMD EPYC).", "r²SCAN+rVV10 relaxation in VASP (25 atoms): 798 s on 16 vCPUs (Intel Xeon).", "PBEsol permittivity and Born charges by perturbation theory in VASP, 2 runs (25 atoms): 631 to 644 s each on 16 vCPUs (AMD EPYC).", "r²SCAN+rVV10 forces on displaced atoms in VASP, 3 runs (25 atoms): 408 to 1,554 s each on 16 vCPUs (AMD EPYC).", "r²SCAN+rVV10 forces on a crystal that slides across the grid in VASP (25 atoms): 579 s on 16 vCPUs (AMD EPYC).", "r²SCAN+rVV10 relaxation under constant forces in VASP (25 atoms): 765 s on 16 vCPUs (AMD EPYC).", "r²SCAN+rVV10 levels on a fine mesh in VASP (25 atoms): 502 s on 16 vCPUs (AMD EPYC).", "PBEsol relaxation under constant forces in VASP (25 atoms): 183 s on 16 vCPUs (Intel Xeon).", "PBEsol levels on a fine mesh in VASP, 2 runs (25 atoms): 242 to 309 s each on 16 vCPUs (AMD EPYC).", "LDA relaxation in VASP (25 atoms): 168 s on 16 vCPUs (AMD EPYC).", "LDA forces on displaced atoms in VASP, 2 runs (25 atoms): 162 to 644 s each on 16 vCPUs (AMD EPYC).", "LDA permittivity and Born charges by perturbation theory in VASP (25 atoms): 604 s on 16 vCPUs (AMD EPYC).", "LDA relaxation under constant forces in VASP (25 atoms): 266 s on 16 vCPUs (AMD EPYC).", "LDA levels on a fine mesh in VASP (25 atoms): 289 s on 16 vCPUs (AMD EPYC).", "HSE06 single point in VASP (25 atoms): 779 s on 32 vCPUs (AMD EPYC).", "dielectric-dependent hybrid single point in VASP (25 atoms): 538 s on 32 vCPUs (AMD EPYC)."]}